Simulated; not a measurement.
{"formula": "BaMnSe3", "space_group": "C2/c", "property": "magnetic ordering temperature, exchange couplings and magnons", "method": {"name": "r²SCAN linear response, with a classical Monte Carlo", "program": "The DFT code and UppASD 6.0.2"}, "notes": ["The spins are turned slightly, with all the electrons free to relax, and the energy is mapped on E = −Σ J e·e over pairs of unit vectors, so a positive J favours parallel spins.", "The magnons are from linear spin-wave theory without anisotropy.", "The Curie–Weiss temperature is much rougher than an ordering temperature, and can have the wrong sign where couplings compete.", "A coupling's neighbours are the number of such pairs that an atom of its first site has, on average.", "With the same couplings, quantum spins S would have mean-field and Curie–Weiss temperatures (S + 1)/S times as large as these classical ones.", "The remaining notes are on the crystal's structure and ground state.", "r²SCAN+rVV10 can choose the wrong magnetic order, or give one to a crystal that really has none."], "caution": "Some of these results are doubtful; see the notes after them.", "values": {"neel_temperature_K": 81, "mean_field_temperature_K": 125, "curie_weiss_temperature_K": -106, "model_keeps_the_order": true, "magnon_bandwidth_meV": 25, "fastest_magnon_speed_km_per_s": 13, "slowest_magnon_speed_km_per_s": 4.2, "mean_spins_with_what_they_induce_μB": {"Mn": 2.94}, "chief_couplings": [{"pair": "Mn–Mn", "distance_Å": 3.06, "neighbours": 2, "spins": "opposed", "J_meV": -9.1}, {"pair": "Mn–Mn", "distance_Å": 6.12, "neighbours": 2, "spins": "parallel", "J_meV": 0.7}, {"pair": "Mn–Mn", "distance_Å": 6.9, "neighbours": 4, "spins": "opposed", "J_meV": -3.0}, {"pair": "Mn–Mn", "distance_Å": 6.94, "neighbours": 2, "spins": "parallel", "J_meV": -1.3}, {"pair": "Mn–Mn", "distance_Å": 7.38, "neighbours": 4, "spins": "parallel", "J_meV": 0.5}, {"pair": "Mn–Mn", "distance_Å": 7.72, "neighbours": 4, "spins": "parallel", "J_meV": 0.34}]}, "structure": {"cell": {"a": 6.941, "b": 11.936, "c": 6.115, "beta": 97.02}, "sites": [["Ba", "4e", 0, 0.3297, 0.25], ["Mn", "4a", 0, 0, 0], ["Se", "4e", 0, 0.8345, 0.25], ["Se", "8f", 0.2476, 0.0797, 0.2839]], "relaxed_in": "r²SCAN+rVV10", "starting_structure": "a calculated one from the Alexandria database"}, "ground_state": {"method": "r²SCAN+rVV10", "program": "dft", "energy_above_hull_meV_per_atom": 26, "magnetic_order": "antiferromagnetic"}, "notes_on_the_results": {"notes": ["In this calculation it is an insulator, with a gap of 0.16 eV. That is judged on a k-mesh, between whose points so narrow a gap may close.", "All of one atom's couplings add up to: Mn +32.3 meV. In such a sum each counts as positive where it favours this order. The model fades them out between 7 and 14 Å, and each sum is of the faded ones, though the chief couplings are given whole. In the model, parallel spins lie 30 meV per spin above this order, with the structure held.", "In the model this order is stable against every small turn, so no spiral, canting or other order lies lower.", "The response is on a k-mesh of 64 points, with a smearing of 0.05 eV. The DFT code warned that this smearing is too wide for a gap on that mesh, so the couplings may be far from those at 0 K.", "For Cr, Mn, Fe and Ni, r²SCAN's couplings are usually too strong (judging by Alaei et al., arXiv:2504.15764). Classical spins order too low, which partly hides that in the temperature.", "The remaining notes are on the crystal's structure and ground state.", "The crystal's relaxation began in space group C2/m with 10 atoms in the primitive cell, and didn't keep that symmetry.", "Calculated moments can open a gap as narrow as this crystal's in one that is really a metal, as r²SCAN's do in TaSe₂, though a real gap may also be wider."]}, "run_times": {"this_property": ["r²SCAN single point (20 atoms, 32 k-points, spin-polarised, light settings): 17 s on 16 vCPUs (AMD EPYC).", "r²SCAN single point with exchange couplings (20 atoms, 64 k-points, spin-polarised): 14 min on 16 vCPUs (Intel Xeon).", "UppASD, classical Heisenberg Monte Carlo temperature scan with the model's ground state and spin waves (4 spins and 188 couplings per cell, supercells of some thousands of spins): 96 s on 2 vCPUs (AMD EPYC).", "Together these used 3.9 vCPU-hours."]}}